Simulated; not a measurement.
{"formula": "Al4B6O15", "space_group": "R3", "property": "point defect", "of": {"defect": "N on O's site", "site": ["O", "9b", 0.1549, 0.1176, 0.8594]}, "method": {"name": "HSE06 supercell at one k-point, with the atoms held where r²SCAN left them after a search in PBEsol, and corrected for its size", "program": "VASP 6.6.1, with our DFT code for the band gap and the permittivities, and pydefect 0.10.1 for the correction", "known_error": "Only two deep acceptors' levels were checked, which were 0.06 and 0.13 eV deeper than measured."}, "notes": ["Charges from +1 to −1 were calculated, in a supercell of 100 atoms whose images lie 10.9 Å apart. There, at one mean-value k-point, away from Γ, VASP relaxed eleven defect structures with PBEsol, and then, with r²SCAN, the best at each charge that the defect held. A relaxation stops, often at its first step in the second functional, once it is predicted to gain under 4 meV more in the first or 8 meV in the second, and that gain is counted. One that runs out of steps may have up to 50 meV left. The size correction (after Kumagai and Oba) uses a static permittivity of 5.2 to 6.0 by axis. Of three sites it is on the one that is lowest at a charge of −1, by 0.09 and 0.34 eV in PBEsol. Its other charges were started only there, and on another site its levels may differ. Of the five sites that O has, only three were calculated.", "Only the nearest neighbours are listed, so longer bonds may be left out.", "The remaining notes are on the crystal's structure and ground state.", "The gap in r²SCAN is typically 20 to 30% too narrow, by our tests."], "caution": "Some of these results are doubtful; see the notes after them.", "structure": {"cell": {"a": 11.44, "c": 6.48}, "sites": [["Al", "3a", 0, 0, 0], ["Al", "9b", 0.0243, 0.7675, 0.0578], ["B", "9b", 0.185, 0.0422, 0.3136], ["B", "9b", 0.1968, 0.1356, 0.6579], ["O", "9b", 0.0578, 0.155, 0.1805], ["O", "9b", 0.0702, 0.6844, 0.2594], ["O", "9b", 0.1549, 0.1176, 0.8594], ["O", "9b", 0.1622, 0.0274, 0.5254], ["O", "9b", 0.1748, 0.7979, 0.8999]], "relaxed_in": "r²SCAN", "starting_structure": "a calculated one from the Materials Project"}, "values": {"host_band_gap_eV": 7.76, "stable_charges": [0, -1], "further_charges_may_be_stable": true, "transition_levels": [{"charges": "0/-1", "above_valence_band_eV": 3.31, "below_conduction_band_eV": 4.45}]}, "ground_state": {"method": "r²SCAN", "program": "our DFT code", "energy_above_hull_meV_per_atom": 0, "magnetic_order": "none"}, "notes_on_the_results": {"notes": ["VASP then ran HSE06 on three of the defect's structures and on the perfect cell, with the atoms held. Those are the states that were stable in r²SCAN or might become so, and the hybrid hasn't tested any other charge. The valence-band top is the perfect cell's highest level, moved by r²SCAN's step from its k-point to the true top, and the gap of 7.8 eV is HSE06's by our DFT code.", "The study in r²SCAN has these doubts. At a charge of +1, but for the move of the valence-band top to HSE06's, holes are bound hardly more deeply than in the perfect crystal, if at all, and may lie on the host. So that charge isn't counted. Whether a charge more positive than 0 is stable isn't known, since that turns on an energy that this method can't give. The hybrid ran only on its structures, so a level beside a charge of +1 isn't settled here either.", "As the Fermi level rises through the gap, the defect's charge goes from 0 to −1. (0/−1) lies 3.31 eV above the valence-band top and 4.45 eV below the conduction-band bottom. No positive state was found to be stable in the gap (though the crossing (+1/0) lies only 0.27 eV inside the valence band).", "Counting from the valence-band top, the study from r²SCAN's energies, in the same gap, has (+1/0) at 0.16 eV; (0/−1) at 3.41 eV. Not all of that study's levels are settled.", "At a charge of −1, it has 1 B at 1.36 Å and 2 Al at 1.80 to 1.82 Å, where O had 1 B at 1.37 Å and 2 Al at 1.84 to 1.89 Å. At a charge of 0, with one unpaired electron and 82% of the atoms' spin on one N, it has 1 B at 1.44 Å and 2 Al at 1.89 to 1.93 Å, where O had 1 B at 1.37 Å and 2 Al at 1.84 to 1.89 Å.", "At a charge of +1, HSE06 leaves a force of 1.0 eV/Å, net of any in the perfect cell, on an atom of a localised state that misses being stable by 0.27 eV, so that state might gain up to some tenths of an eV by relaxing.", "HSE06 often makes so wide a gap too narrow, by a few tenths of an eV or, in the widest, by over 2 eV, so levels may lie further from one edge or both than is given, and one just inside the true gap may be missed."]}, "run_times": {"this_property": ["Our DFT code, r²SCAN single point (25 atoms, 54 k-points): 15 s on 4 vCPUs (AMD EPYC).", "Our DFT code, HSE06 single point (25 atoms, 3×3×3 k-mesh): 25 s on 16 vCPUs (AMD EPYC).", "Our DFT code, r²SCAN single point with band energies (25 atoms, 80 k-points, bands at 4 k-points): 16 s on 4 vCPUs (AMD EPYC).", "Our DFT code, r²SCAN DFPT Γ-point phonons, permittivity and Born charges with their ground state (25 atoms, 54 k-points, further k-points of its own for the field's response): 46 s on 16 vCPUs (AMD EPYC).", "pydefect, finite-size charge corrections, 12 runs: 2 to 3 s each on 4 vCPUs, summing to 25 s.", "Its runs, timed or not, include those on the perfect crystal, and the semilocal search for the defect's structures."]}}